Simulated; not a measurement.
{"property": "capture of carriers at a defect's level", "host": "zinc-blende ZnS", "formula": "ZnS", "space_group": "F-43m", "defect": "Pb on a site of Zn", "symbol": "Pb_Zn", "level": "(+2/+1)", "series": ["Capture at the levels of Pb_Zn in zinc-blende ZnS", "Capture at the (+2/+1) level of Pb_Zn in zinc-blende ZnS, alone and with a neighbouring defect", "Capture at the (+2/+1) level of defects on a site of Zn in zinc-blende ZnS", "Capture at the (+2/+1) level of Pb on a cation's site, in several hosts"], "method": "Every value is calculated by DFT, and not measured, in our plane-wave PAW DFT code. Each is under its method's name: the screened hybrid HSE06; DD-r²SCAN, which is r²SCAN with a share of 1/ε∞ = 0.184 of unscreened exact exchange; the middle-range hybrid HISS; or plain r²SCAN, whose gap is too narrow. The cell has 216 sites, on r²SCAN's lattice, with one mean-value k-point and smooth cutoffs centred on 300 eV (HSE06 and HISS) and 360 eV (DD-r²SCAN and r²SCAN). Each charge's start came from a search of many sites, shapes and spins in r²SCAN and HSE06. HSE06 relaxed those starts. To find two states that a downhill path joins, one charge's structure is then given the other charge and relaxed. Each method relaxed both states at those spins, and followed each along the line through the minima, with closed shells kept unpolarised. Lower electronic states were searched for at both minima's structures, and not at the other points. The points take a looser SCF tolerance than the default, which moved a test's energy by under 0.2 meV. Where the carrier leaves its orbital on the defect, the difference of the two curves is extended as a straight line. Levels have Kumagai and Oba's correction (Phys. Rev. B 89, 195205), and count from that method's own band edges. The ions beyond the cell are added, as a second vibration that a point charge displaces, to the relaxation energies, Huang–Rhys factors, light, barriers and cross-sections. Cross-sections follow Alkauskas, Yan and Van de Walle (Phys. Rev. B 90, 075202), on each method's anharmonic curves. All take HSE06's electron–phonon coupling with the bands within 26 meV of the edge, uncorrected for the cell's charge, and a point charge's Sommerfeld factor at HSE06's harmonic mean mass. That analysis is by our own code. There is no spin–orbit coupling, dispersion term, vibrational entropy or narrowing of the gap by vibrations.", "lab_check": {"result": "This kind missed most of the marks that were set before it was compared with measurements. Only its levels passed. The figures are HSE06's, mostly for Si, Ge and GaN, and no gate oxide or silicon nitride was checked.", "levels": "Passed in HSE06 and DD-r²SCAN, and missed in the other two. 55 of 57 were found, and missed by 0.13 eV on average (10% of the gap), and by up to 0.67. DD-r²SCAN's missed by 0.13, HISS's by 0.18 and r²SCAN's by 0.28. Differences within a host missed by 0.14 eV, which is 90% of their mean size, though those over 0.2 eV had the right sign in 93% of pairs. The only three in oxides (Ga₂O₃ and ZnO) were all about 0.4 eV too shallow (34 to 71% of their depth). HSE06's gaps of GaN and AlN are 8% too narrow, and the other hybrids' 5 to 16% too wide. Oxides' gaps may be further off.", "relaxation_energies": "Missed. 20 were too large by 0.17 eV on average (53% of the measured mean), as an offset and not a factor, and the other hybrids' were larger still. In GaN about 0.07 eV of that comes from how the measured ones are defined. Changes within a host were good to 28%, and those over 0.1 eV had the right sign in 96% of pairs. Ten phonon energies were 37% too low, largely as they leave out the ions beyond the cell.", "light": "Missed. All 16 energies were too low, by 0.45 eV on average (17%; DD-r²SCAN's missed by 12% and HISS's by 11%) and by up to 1.3 in ZnO, though changes over 0.2 eV within a host all had the right sign. Ten widths in GaN were within 11% on average, but their order was unreliable.", "cross_sections": "Missed badly. 30 of 44 got a value. The 16 that release under three times their relaxation energy were off by a median factor of 10, and by up to 10⁵. The other 14 were off by a median factor of about 6,000, and by up to 10¹⁰ or more, nearly all too low, as were all 7 at attractive centres.", "barriers": "Missed. The cross-sections' own had a value for only 11, which missed by 0.02 eV on average, or as much as their size. Of the 16 classical barriers on the curves, 8 were under 0.1 eV, and the rest were 0.12 to 2.3 eV. So a high barrier or a small cross-section here doesn't show that the real capture is slow."}, "known_error": "A random sample, of 69 levels of 25 defects, was repeated in HSE06 in a cell about twice as large, at one k-point. In gaps over 2 eV the levels moved by 0.3% of the gap on average, the relaxation energies by 1.5% of their mean and the barriers by 5% of theirs. In narrower gaps those were 1.3%, 7% and 27%, the last mostly in a few cases. Cross-sections typically moved under twofold, but at worst by over 10⁵ (in Ge). By the later, fuller set of those repeats, about one in nine distances between the minima, and one in seven Huang–Rhys factors, moved by 10% or more. Searching 26 crossings in all coordinates changed their barriers by about 20% of their mean, and lowered 5 by over 0.1 eV. In a small cell, VASP's HSE06 repeated 172 sums of the two relaxation energies to 0.3% of their mean in the wider gaps, and to 0.5% in the narrower. In one more it ended in another electronic state, and was 55% higher. A barrier that rests on an extended curve is rough. Searching 47 defects again, with three times the random moves, found a state that was over 0.1 eV lower at 5 of their 154 stable charges (3%), all in oxides.", "definitions": "Q is the mass-weighted distance along the straight line from the higher charge's minimum (x = 0) to the lower's (x = 1). A charge's relaxation energy is its energy at the other's structure above its own minimum. Its phonon energy is from the cell's curvature along Q about that minimum, and its Huang–Rhys factor counts the phonons in its relaxation. A barrier on the curves is the least classical energy at which the two states meet, with the carrier at its band's edge. Tunnelling or a crossing off the line can make a real activation energy far lower, and a repulsive centre's field adds to it. Marcus's is (released − λ)²/4λ, for the mean relaxation energy λ, where the two are within twofold. A capture is inverted if it releases more than the final charge's relaxation energy. Light's energies are vertical ones, between the level and that band's edge. They're given where they lie in the gap and both charges keep the carrier on the defect, and don't show that it glows. A width is at half height, for a Gaussian. It takes one vibration along the line for all those in the cell, and so is narrower than they would give wherever soft and stiff ones both take part. A cross-section is for direct capture by many phonons alone, into one final structure, and is the coefficient over √(3kT/m), with the density-of-states mass. It leaves out capture through excited or hydrogen-like states, other vibrations, Auger capture and light, so a real one can be far larger. The carrier is taken to be in its band, though many oxides trap holes by themselves. A host's atom between the sites, with an empty site beside it, has sometimes just swung aside by about 1 Å, with its bonds whole. A small v is a vacancy.", "band_gap_eV": {"HSE06": 3.38, "DD-r²SCAN": 3.94, "HISS": 3.92, "r²SCAN": 2.71}, "level_above_valence_band_eV": {"HSE06": 0.66, "DD-r²SCAN": 0.82, "HISS": 0.97, "r²SCAN": 0.12}, "distance_between_the_minima_u½Å": {"HSE06": 2.03, "DD-r²SCAN": 2.07, "HISS": 2.13, "r²SCAN": 1.91}, "longest_move_of_an_atom_Å": {"HSE06": 0.13, "DD-r²SCAN": 0.13, "HISS": 0.14, "r²SCAN": 0.12}, "part_of_each_relaxation_energy_from_ions_beyond_the_cell_eV": 0.08, "states": [{"charge": 2, "net_spin_μB": 0, "structure_in_HSE06": "One Pb lies on a 4-fold site of Zn, with 4 S at 2.49 Å.", "relaxation_energy_eV": {"HSE06": 0.52, "DD-r²SCAN": 0.54, "HISS": 0.61, "r²SCAN": 0.39}, "phonon_energy_meV": {"HSE06": 32, "DD-r²SCAN": 32, "HISS": 33, "r²SCAN": 29}, "Huang_Rhys_factor": {"HSE06": 16.0, "DD-r²SCAN": 16.0, "HISS": 18.0, "r²SCAN": 13.0}}, {"charge": 1, "net_spin_μB": 1, "structure_in_HSE06": "One Pb lies on a 4-fold site of Zn, with 4 S at 2.62 Å.", "relaxation_energy_eV": {"HSE06": 0.6, "DD-r²SCAN": 0.63, "HISS": 0.7, "r²SCAN": 0.5}, "phonon_energy_meV": {"HSE06": 31, "DD-r²SCAN": 31, "HISS": 32, "r²SCAN": 30}, "Huang_Rhys_factor": {"HSE06": 19.0, "DD-r²SCAN": 19.0, "HISS": 21.0, "r²SCAN": 16.0}}], "electron_capture": {"reaction": "Pb_Zn(+2) + e⁻ → Pb_Zn(+1)", "centre": "attractive", "energy_released_eV": {"HSE06": 2.72, "DD-r²SCAN": 3.11, "HISS": 2.96, "r²SCAN": 2.59}, "barrier_rests_on_an_extended_curve_in": "DD-r²SCAN and HISS", "Marcus's_barrier_eV": {"HSE06": 2.08, "DD-r²SCAN": "over 2.5", "HISS": 2.02, "r²SCAN": "over 2.5"}, "emitted_light_eV": {"HSE06": 2.12, "DD-r²SCAN": 2.49, "HISS": 2.26, "r²SCAN": 2.09}, "its_width_at_0_K_eV": {"HSE06": 0.35, "DD-r²SCAN": 0.36, "HISS": 0.38, "r²SCAN": 0.32}, "absorbed_light_that_frees_the_carrier_eV": {"HSE06": 3.24, "DD-r²SCAN": 3.65, "HISS": 3.57}, "doubts_on_the_cross_section": "In HSE06 the capture releases over three times its relaxation energy, where one vibration gives far too little, and other routes usually take over. An attractive centre often captures much faster through its hydrogen-like states.", "direct_multiphonon_cross_section_at_300_K_cm²": {"HSE06": "under 1e-24", "DD-r²SCAN": "under 1e-24", "HISS": "under 1e-24", "r²SCAN": "under 1e-24"}, "in_HSE06": {"coupling_eV_per_u½Å": 0.041, "coupling_taken_at": "Pb_Zn(+1)", "Sommerfeld_factor_at_300_K": 17.0}}, "hole_capture": {"reaction": "Pb_Zn(+1) + h⁺ → Pb_Zn(+2)", "centre": "repulsive", "energy_released_eV": {"HSE06": 0.66, "DD-r²SCAN": 0.82, "HISS": 0.97, "r²SCAN": 0.12}, "barrier_on_the_curves_eV": {"HSE06": 0.01, "DD-r²SCAN": 0.05, "HISS": 0.06, "r²SCAN": 0.06}, "Marcus's_barrier_eV": {"HSE06": 0.0, "DD-r²SCAN": 0.03, "HISS": 0.04, "r²SCAN": 0.06}, "emitted_light_eV": {"HSE06": 0.14, "DD-r²SCAN": 0.29, "HISS": 0.35}, "absorbed_light_that_frees_the_carrier_eV": {"HSE06": 1.26, "DD-r²SCAN": 1.45, "HISS": 1.66, "r²SCAN": 0.62}, "doubts_on_the_cross_section": "The coupling along the line is very weak, as it is where symmetry forbids it, so other vibrations, or a band just past the edge, may carry the capture.", "direct_multiphonon_cross_section_at_300_K_cm²": {"HSE06": 1.7e-21, "DD-r²SCAN": 6.4e-22, "HISS": 4.1e-22, "r²SCAN": 1.1e-22}, "its_range_among_the_hybrids_in_decades": 0.6, "in_HSE06": {"coupling_eV_per_u½Å": 0.0001, "coupling_taken_at": "Pb_Zn(+2)", "Sommerfeld_factor_at_300_K": 0.0049, "coefficient_at_300_K_cm³_per_s": 1.9e-14, "cross_section_cm²": {"150 K": 3.3e-22, "450 K": 3.2e-21}, "its_activation_energy_near_300_K_eV": 0.05}}, "agreement_between_methods": {"the_level_lies": {"in the gap's lower half": "HSE06, DD-r²SCAN, HISS and r²SCAN"}, "the_lower_barrier_on_the_curves_is": {"the hole's": "HSE06, DD-r²SCAN, HISS and r²SCAN"}, "the_electron's_capture_is": {"inverted": "HSE06, DD-r²SCAN, HISS and r²SCAN"}, "the_hole's_capture_is": {"inverted": "HSE06, DD-r²SCAN and HISS", "not inverted": "r²SCAN"}, "range_of_λ_among_the_hybrids_as_percent_of_its_mean": 16}, "atoms_in_HSE06": {"orbital_that_takes_the_carrier": "By Löwdin's projections at x = 0.5 and one k-point, which can make like atoms differ, it has 26% on Pb1 (mostly s), 16% on S3 (mostly p), 16% on S1 (mostly p), 15% on S2 (mostly p) and 15% on S4 (mostly p), and 2% on the half of the atoms that is furthest from the defect.", "bonds_and_near_distances_that_change_most_Å_from_+2_to_+1": ["S1–Pb1 2.490 → 2.620", "S3–Pb1 2.490 → 2.620", "S2–Pb1 2.490 → 2.619", "S4–Pb1 2.490 → 2.619", "Zn1–S1 2.428 → 2.360", "Zn2–S2 2.428 → 2.361"], "columns": "atom | place at x = 0, in Å from the defect's middle | move to x = 1, in Å | moments at x = 0 and 1, in μB | Bader charges likewise", "nearest_atoms": ["Pb1 | 0.00 0.00 0.00 | 0.00 0.00 0.00 | 0.00 0.15 | 1.28 1.13", "S1 | 1.44 1.44 1.43 | 0.07 0.08 0.08 | 0.00 0.18 | -0.82 -0.90", "S2 | 1.44 -1.43 -1.44 | 0.07 -0.08 -0.07 | 0.00 0.17 | -0.82 -0.90", "S3 | -1.44 -1.44 1.44 | -0.07 -0.07 0.07 | 0.00 0.18 | -0.82 -0.90", "S4 | -1.43 1.44 -1.44 | -0.07 0.07 -0.07 | 0.00 0.17 | -0.82 -0.90", "Zn1 | -0.06 2.79 2.78 | 0.04 -0.01 -0.01 | 0.00 0.00 | 0.98 0.98", "Zn2 | -0.06 -2.78 -2.79 | 0.04 0.01 0.01 | 0.00 0.00 | 0.98 0.98"]}, "curves_in_HSE06": {"columns": "x | Q in u½Å | the cell's energy in eV above its own minimum, of Pb_Zn(+2) | of Pb_Zn(+1). Brackets mark a point that the curve leaves out, as one charge's electrons are changing their state there or before it, and a dash one that wasn't obtained.", "points": ["-1.99 | -4.05 | 2.633 | (5.205)", "-1.52 | -3.09 | 1.428 | 3.710", "-1.04 | -2.12 | 0.627 | 2.363", "-0.54 | -1.11 | 0.159 | 1.293", "0.00 | 0.00 | 0.000 | 0.517", "0.25 | 0.51 | 0.030 | 0.285", "0.50 | 1.02 | 0.116 | 0.124", "0.75 | 1.53 | 0.253 | 0.030", "1.00 | 2.03 | 0.435 | 0.000", "1.53 | 3.12 | 0.954 | 0.130", "2.16 | 4.39 | (1.732) | 0.581", "2.83 | 5.76 | (2.639) | 1.378", "3.58 | 7.28 | – | 2.572"]}, "host_crystal": {"primitive_cell_Å": ["2.6951 -2.6951 0.0000", "-2.6951 0.0000 -2.6951", "2.6951 2.6951 0.0000"], "supercell_matrix": [[-3, 0, 3], [-3, 0, -3], [-3, -6, -3]], "nearest_image_Å": 16.2, "means_over_directions_in_r²SCAN": {"optical_permittivity": 5.43, "static_permittivity": 8.53, "mean_longitudinal_optical_phonon_meV": 42}, "masses_of_one_band_and_valley_in_HSE06": {"electron": {"density_of_states": 0.2, "harmonic_mean": 0.2}, "hole": {"density_of_states": 1.0, "harmonic_mean": 0.39}}}, "run_times": ["HSE06 relaxation and search for lower electronic states in our DFT code, 3 runs (216 atoms): 26 to 27 s each on one H100.", "HSE06 in our DFT code: both charges' relaxations, the points of both curves, and the searches for lower electronic states (216 atoms): 232 s on one H100.", "HSE06 relaxation of the perfect supercell, and band edges in the primitive cell, in our DFT code (216 atoms): 21 s on one H200.", "HSE06 electron–phonon couplings with the band edges in our DFT code (216 atoms): 171 s on one H100.", "DD-r²SCAN in our DFT code: both charges' relaxations, the points of both curves, and the searches for lower electronic states (216 atoms): 308 s on one H100.", "DD-r²SCAN relaxation of the perfect supercell, and band edges in the primitive cell, in our DFT code (216 atoms): 14 s on one H200.", "HISS in our DFT code: both charges' relaxations, the points of both curves, and the searches for lower electronic states (216 atoms): 269 s on one H100.", "HISS relaxation of the perfect supercell, and band edges in the primitive cell, in our DFT code (216 atoms): 30 s on one H200.", "r²SCAN in our DFT code: both charges' relaxations, the points of both curves, and the searches for lower electronic states (216 atoms): 1,858 s on 32 vCPUs (AMD EPYC 9755).", "r²SCAN relaxation of the perfect supercell, and band edges in the primitive cell, in our DFT code (216 atoms): 44 s on 32 vCPUs (Intel Xeon)."]}